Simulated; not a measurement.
{"formula": "CsCu2MoBr8", "space_group": "C2/m", "property": "plasma frequency and Fermi velocity", "method": {"name": "r²SCAN+U+rVV10 (U = 2.7 eV on Mo)", "program": "The DFT code and BoltzTraP2 26.3.1", "known_error": "In our tests on 28 metals, its plasma frequencies missed the measured ones by 13% in the median and were mostly too high, most of all in the magnets Fe and FeSn, at 1.7 and 2.6 times the measured."}, "notes": ["BoltzTraP2 interpolated the bands from 417 irreducible k-points. The sums over the Fermi surface are at 300 K, without spin–orbit coupling. The plasma frequency is Drude's, unscreened. All electrons are taken to have one mean free path λ, which isn't calculated. Correlations that make electrons heavier are left out.", "These figures depend on the U, and this method can leave a real Mott insulator metallic.", "These are the figures of the magnetic order that is given, and can change much with that order.", "The remaining notes are on the crystal's structure and ground state.", "r²SCAN binds monovalent Cu in halides too weakly against divalent Cu and the metal, by 0.3 to 0.5 eV for each Cu atom in our tests against measurement. So it makes the real CuCl, CuBr and CuI unstable, and halides with less Cu too stable.", "r²SCAN+U+rVV10 can choose the wrong magnetic order, or give one to a crystal that really has none."], "caution": "Some of these results are doubtful; see the notes after them.", "structure": {"cell": {"a": 10.311, "b": 7.33, "c": 10.016, "beta": 98.11}, "sites": [["Cs", "2a", 0, 0, 0], ["Cu", "4i", 0.365, 0, 0.7026], ["Mo", "2c", 0, 0, 0.5], ["Br", "4i", 0.2496, 0, 0.4847], ["Br", "4i", 0.3346, 0, 0.9246], ["Br", "8j", 0.0251, 0.2451, 0.6915]], "relaxed_in": "r²SCAN+U+rVV10 (U = 2.7 eV on Mo)", "starting_structure": "a calculated one from the Alexandria database"}, "values": {"plasma_frequency_eV": 0.46, "rms_fermi_velocity_1e5_m_per_s": 1.08, "resistivity_times_mean_free_path_1e-16_ohm_m2": 263, "lowest_plasma_frequency_eV": 0.28, "highest_plasma_frequency_eV": 0.68, "resistivity_times_mean_free_path_along_best_axis_1e-16_ohm_m2": 133, "resistivity_times_mean_free_path_along_worst_axis_1e-16_ohm_m2": 614, "spin_polarisation_of_current_percent": 100}, "ground_state": {"method": "r²SCAN+U+rVV10", "program": "dft", "energy_above_hull_meV_per_atom": 105, "magnetic_order": "ferrimagnetic"}, "notes_on_the_results": {"notes": ["The plasma frequency is 0.68 eV along b, 0.32 at 13° from [101] and 0.28 at 15° from [10−1], with a root mean square of 0.46.", "The resistivity times λ is 133 × 10⁻¹⁶ Ω m² along b, 448 at 3° from [101] and 614 at 4° from [10−1], with a harmonic mean of 263.", "The mean plasma frequency is 0.46 eV for the majority spin and 0.00 eV for the minority spin, which add in squares. In these sums the two spins have 0.22 and 0.00 states per eV and atom. With one relaxation time, the current's spin polarisation is 100%, in favour of the majority spin.", "In this method it has few carriers, whose number rests on a slight overlap of the bands, so these figures are only rough.", "The remaining notes are on the crystal's structure and ground state.", "The crystal comes out as a metal with its U, which suits insulators: a U favours moments, and an order of charges or orbitals that would open a gap can be missed."]}, "run_times": {"this_property": ["r²SCAN+U+rVV10 single point with band energies, 5 runs (12 atoms, 256 k-points, spin-polarised): from 36 s (bands at 70 k-points) to 70 s (bands at 320 k-points) on 16 vCPUs, summing to 4.7 min.", "BoltzTraP2, band interpolation and Boltzmann transport, 3 runs (12 atoms, 8 bands): from 2 s (70 irreducible k-points) to 3 s (417 irreducible k-points) on 4 vCPUs (AMD EPYC), summing to 8 s.", "Together these used 75 vCPU-minutes."]}}